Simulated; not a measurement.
{"material": "Ir₂Si on AlGaAs₂(110)", "family": "metallic compounds on III–V and II–VI semiconductors", "design": {"semiconductor": "AlGaAs2", "face": "(110)", "contact": "Ir2Si"}, "name": "Ir₂Si on AlGaAs₂(110)", "semiconductor": "AlGaAs2", "semiconductor_face": "(110)", "contact": "Ir2Si", "contact_structure": "Co₂Si type", "contact_space_group": "Pnma", "spin": "none, so any magnetic order is left out", "terminating_element": null, "segregated_element": null, "method": "Periodic cells of alternating semiconductor and contact, each with two interfaces and its own orientation of the contact, which takes the strain. The learned potential PET-MAD chose each cell's endings and arrangement. Our DFT code then relaxed all but the semiconductor's middle in r²SCAN (PAW, 480 eV). A barrier joins r²SCAN's Fermi level to the bulk's HSE06 band edges through the electrostatic potential in that middle, with spin–orbit coupling in the valence edge. It and the interface energy are means of the cell's two interfaces. The interface energy is against the bulk semiconductor and the strained contact, whose strain energy is the learned potential's, at the chemical potentials given, which are in the middle of any range that is left free, and against the pure element for any added atoms. That with no reservoir has each cell at the potentials that favour it least, of those that the two crystals allow with the difference between the two mixed elements held as given. A relaxation has settled once its forces are under 0.12 eV/Å and the next step promises under 0.03 eV, or once they are under 0.35 eV/Å and two steps have gained under 0.03 eV.", "check_against_measurements": {"summary": "This method failed its comparison with measurements on such contacts. Against 47 published barriers of cleanly laid contacts on III–V crystals, nearly all pure metals and two on an antimony-covered face, it was 0.30 eV off (root mean square), and 0.19 eV too low on average. The difference between two contacts on one crystal was 0.22 eV off, which is worse than the 0.17 eV of predicting none, though the difference between two semiconductors under one metal did beat that. These compounds, the ordered alloys and interface energies are unchecked. So these values are this method's, and aren't known to be a real contact's.", "properties": {}}, "notes": ["with one cell, the barrier is that of the arrangement found, and another search could give a different one", "arsenic's chemical potential is against its layers as r²SCAN relaxed them, which lie much further apart than in grey arsenic", "every interface is clean and at 0 K; the search lets the outer 3 to 4 Å of each crystal mix, which for a reactive metal can take up most or all of the contact, as that may be only 11 Å thick", "the search is short and can miss the lowest arrangement, and the barriers have no image lowering or band bending", "the k-mesh is shifted to leave out the zone's centre, so states at a band's very edge aren't sampled; a negative barrier means that the Fermi level lies in the band, and its size is rough", "VASP supplied the band edges' small steps from the k-mesh to the true extrema, and the spin–orbit shift", "the two mixed elements' chemical potentials differ as the energies of formation of AlAs and GaAs do, or as nearly as the contact allows", "AlGaAs₂ is an ordered crystal, which stands for the alloy with equal parts", "a parent compound's calculated gap is 0.2 to 0.4 eV too narrow, so this crystal's is probably narrower than the real alloy's"], "electron_barrier_eV": 1.06, "hole_barrier_eV": 0.68, "hse06_band_gap_eV": 1.74, "interface_energy_J_per_m2": 1.12, "interface_energy_with_no_reservoir_J_per_m2": 1.32, "values_are": "means over the cells", "cells_without_a_result": 0, "barrier_standard_error_eV": 0.14, "barrier_standard_error_is": "from the 0.14 eV by which such a contact's cells usually scatter", "chemical_potentials_against_the_elements_eV": {"Al": -0.79, "Ga": -0.45, "As": -0.45, "Ir": -0.37, "Si": -0.74}, "cells": [{"contact_face": "(100)", "contact_strains_percent": [4.7, -5.2], "area_angstrom2": 91.0, "formula": "Al29As52Ga24Ir67Si36", "electron_barrier_eV": 1.06, "hole_barrier_eV": 0.68, "interface_energy_J_per_m2": 1.12, "rough_electron_barriers_at_the_semiconductors_upper_and_lower_faces_from_the_field_in_its_middle_eV": [0.97, 1.16], "k_mesh": [4, 2, 1], "largest_force_eV_per_angstrom": 0.078, "relaxation_settled": true, "thickest_mixed_layer_angstrom": 0.5, "contact_atoms": 103, "contact_atoms_over_3.6_angstrom_from_the_semiconductors": 68, "structure_from_the_learned_potential": {"lattice_angstrom": [[8.029, 0.0, 0.0], [0.0, 11.333, 0.0], [0.855, 3.585, 41.541]], "species": ["Si", "Si", "Si", "Si", "Si", "Si", "Ir", "Ir", "Ir", "Ir", "Ir", "Ir", "Ir", "Ir", "Ir", "Si", "Ir", "Si", "Si", "Ir", "Ir", "Si", "Si", "Si", "Ir", "Ir", "Ir", "Al", "Al", "Al", "Ir", "As", "Al", "As", "Al", "As", "As", "As", "Ga", "As", "Ga", "As", "As", "Ga", "Ga", "Al", "Al", "Al", "As", "Al", "As", "As", "As", "Ga", "As", "Ga", "As", "Ga", "As", "Ga", "As", "Al", "Al", "Al", "Al", "As", "As", "As", "As", "Ga", "As", "Ga", "As", "Ga", "As", "Ga", "As", "Al", "Al", "Al", "Al", "As", "As", "As", "As", "Ga", "As", "Ga", "As", "Ga", "As", "Ga", "As", "Al", "Al", "Al", "Al", "As", "As", "As", "As", "Ga", "As", "Ga", "As", "Ga", "As", "Ga", "As", "As", "As", "As", "As", "Al", "Al", "Al", "Al", "Ga", "Ga", "Ga", "As", "Ga", "As", "As", "As", "As", "As", "As", "Al", "Al", "As", "Al", "Al", "Ir", "Ir", "Ir", "Si", "Si", "Ir", "Si", "Si", "Ir", "Ir", "Si", "Si", "Ir", "Ir", "Ir", "Ir", "Ir", "Ir", "Ir", "Ir", "Ir", "Si", "Si", "Si", "Si", "Si", "Si", "Ir", "Ir", "Ir", "Ir", "Ir", "Ir", "Ir", "Ir", "Ir", "Ir", "Ir", "Ir", "Si", "Si", "Si", "Si", "Si", "Si", "Ir", "Ir", "Ir", "Ir", "Ir", "Ir", "Ir", "Ir", "Ir", "Ir", "Ir", "Ir", "Si", "Si", "Si", "Si", "Si", "Si", "Ir", "Ir", "Ir", "Ir", "Ir", "Ir", "Ir", "Ir", "Ir", "Ir", "Ir", "Ir"], "cartesian_positions_angstrom": [[2.486, 10.49, -17.169], [2.388, 6.707, -16.989], [2.38, 2.951, -16.911], [6.332, 4.813, -16.808], [6.432, 1.05, -16.773], [6.514, 8.609, -16.737], [3.83, 4.816, -16.591], [3.882, 8.567, -16.629], [3.854, 1.084, -16.589], [1.015, 8.513, -15.631], [1.125, 1.176, -15.557], [0.98, 4.798, -15.476], [5.706, 10.469, -15.52], [5.605, 2.901, -15.449], [5.585, 6.769, -15.416], [0.271, 10.501, -14.741], [2.949, 10.476, -14.8], [7.843, 6.664, -14.68], [7.834, 2.948, -14.664], [2.911, 6.777, -14.525], [3.016, 2.913, -14.324], [4.379, 4.951, -14.256], [4.445, 1.039, -14.094], [4.384, 8.581, -14.071], [6.982, 0.913, -13.733], [6.992, 8.698, -13.681], [6.633, 4.813, -13.564], [1.932, 4.904, -13.187], [1.529, 1.39, -12.909], [1.505, 8.09, -12.909], [4.865, 10.496, -12.716], [2.412, 10.34, -12.394], [6.596, 6.868, -12.192], [4.436, 3.834, -12.101], [6.653, 2.524, -11.97], [7.116, 10.455, -11.96], [0.21, 4.37, -11.613], [2.072, 1.417, -10.252], [4.208, 11.312, -10.346], [1.942, 7.18, -10.232], [3.853, 5.574, -10.102], [5.896, 6.969, -9.91], [6.104, 1.51, -9.828], [0.058, 11.426, -9.779], [8.038, 5.781, -9.672], [2.018, 2.729, -8.12], [2.094, 8.47, -8.106], [5.962, 8.551, -8.019], [4.018, 9.991, -8.147], [5.991, 2.932, -7.926], [3.938, 4.234, -8.037], [0.037, 9.817, -7.981], [0.045, 4.179, -7.894], [8.029, 0.0, -6.022], [6.022, 7.089, -6.022], [8.029, 5.667, -6.022], [6.022, 1.422, -6.022], [4.015, 0.0, -6.022], [2.007, 7.089, -6.022], [4.015, 5.667, -6.022], [2.007, 1.422, -6.022], [6.022, 8.5, -4.015], [6.022, 2.833, -4.015], [2.007, 8.5, -4.015], [2.007, 2.833, -4.015], [8.029, 9.911, -4.015], [8.029, 4.245, -4.015], [4.015, 9.911, -4.015], [4.015, 4.245, -4.015], [8.029, 0.0, -2.007], [6.022, 7.089, -2.007], [8.029, 5.667, -2.007], [6.022, 1.422, -2.007], [4.015, 0.0, -2.007], [2.007, 7.089, -2.007], [4.015, 5.667, -2.007], [2.007, 1.422, -2.007], [6.022, 8.5, 0.0], [6.022, 2.833, 0.0], [2.007, 8.5, 0.0], [2.007, 2.833, 0.0], [8.029, 9.911, 0.0], [8.029, 4.245, 0.0], [4.015, 9.911, 0.0], [4.015, 4.245, 0.0], [8.029, 0.0, 2.007], [6.022, 7.089, 2.007], [8.029, 5.667, 2.007], [6.022, 1.422, 2.007], [4.015, 0.0, 2.007], [2.007, 7.089, 2.007], [4.015, 5.667, 2.007], [2.007, 1.422, 2.007], [6.022, 8.5, 4.015], [6.022, 2.833, 4.015], [2.007, 8.5, 4.015], [2.007, 2.833, 4.015], [8.029, 9.911, 4.015], [8.029, 4.245, 4.015], [4.015, 9.911, 4.015], [4.015, 4.245, 4.015], [8.029, 0.0, 6.022], [6.022, 7.089, 6.022], [8.029, 5.667, 6.022], [6.022, 1.422, 6.022], [4.015, 0.0, 6.022], [2.007, 7.089, 6.022], [4.015, 5.667, 6.022], [2.007, 1.422, 6.022], [7.969, 9.882, 7.951], [3.96, 4.254, 7.983], [0.001, 4.193, 8.0], [4.088, 9.893, 8.067], [2.017, 8.586, 7.978], [5.968, 2.866, 8.041], [2.005, 2.797, 8.055], [6.025, 8.4, 8.124], [7.879, 11.47, 9.776], [0.141, 5.623, 9.951], [3.991, 5.724, 9.928], [2.017, 7.262, 9.99], [4.168, 11.284, 10.099], [2.054, 1.238, 10.023], [5.978, 1.678, 10.178], [6.078, 6.92, 10.262], [7.399, 9.919, 11.574], [3.592, 4.107, 11.707], [1.118, 4.576, 12.02], [1.121, 8.195, 12.117], [1.368, 1.023, 12.316], [5.015, 10.312, 12.363], [5.846, 2.576, 12.707], [5.714, 6.803, 12.774], [0.738, 10.343, 13.566], [0.591, 2.822, 13.676], [0.756, 6.398, 13.692], [3.135, 6.558, 13.843], [3.109, 2.697, 13.912], [4.68, 4.676, 13.898], [3.039, 10.372, 13.971], [7.125, 4.668, 14.097], [4.729, 0.819, 14.109], [4.538, 8.513, 14.12], [7.295, 0.846, 14.248], [7.641, 8.387, 14.451], [1.908, 0.879, 15.322], [1.928, 8.429, 15.304], [2.01, 4.565, 15.345], [6.405, 6.572, 15.266], [6.517, 10.248, 15.368], [6.416, 2.792, 15.372], [3.79, 6.526, 16.194], [3.815, 2.704, 16.26], [3.773, 10.32, 16.286], [0.879, 2.778, 16.352], [1.155, 6.488, 16.46], [0.95, 10.298, 16.397], [5.176, 0.832, 16.752], [5.15, 8.42, 16.713], [5.119, 4.635, 16.779], [7.66, 8.342, 17.021], [7.622, 0.862, 16.996], [7.616, 4.713, 16.955], [2.694, 8.403, 17.928], [2.666, 0.866, 17.94], [2.718, 4.623, 17.926], [5.908, 10.281, 18.116], [5.908, 2.748, 18.133], [5.852, 6.532, 18.121], [0.786, 10.294, 18.774], [0.772, 2.769, 18.754], [0.83, 6.511, 18.813], [3.458, 10.308, 19.116], [3.471, 2.733, 19.124], [3.477, 6.525, 19.134], [7.432, 8.397, 19.481], [7.433, 0.864, 19.46], [7.395, 4.64, 19.411], [4.856, 8.429, 19.814], [4.868, 0.851, 19.805], [4.851, 4.624, 19.823], [1.839, 8.42, 20.497], [1.8, 0.866, 20.488], [1.838, 4.615, 20.497], [6.712, 10.303, 20.727], [6.709, 2.75, 20.74], [6.7, 6.508, 20.714], [3.59, 10.316, 21.536], [3.603, 2.725, 21.542], [3.597, 6.529, 21.534], [1.074, 10.302, 21.783], [1.066, 2.749, 21.777], [1.092, 6.513, 21.77], [4.939, 8.414, 22.187], [5.014, 0.845, 22.183], [4.957, 4.64, 22.197], [7.76, 8.394, 22.393], [7.748, 0.863, 22.453], [7.756, 4.639, 22.431], [2.494, 8.409, 23.224], [2.493, 0.833, 23.214], [2.512, 4.66, 23.205], [5.878, 10.276, 23.28], [5.848, 2.757, 23.306], [5.869, 6.527, 23.283], [0.657, 10.238, 24.316], [0.791, 2.784, 24.322], [0.69, 6.549, 24.323]]}, "structure_relaxed_in_r2scan": {"lattice_angstrom": [[8.029, 0.0, 0.0], [0.0, 11.333, 0.0], [0.936, 3.593, 41.56]], "species": ["Si", "Si", "Si", "Si", "Si", "Si", "Ir", "Ir", "Ir", "Ir", "Ir", "Ir", "Ir", "Ir", "Ir", "Si", "Ir", "Si", "Si", "Ir", "Ir", "Si", "Si", "Si", "Ir", "Ir", "Ir", "Al", "Al", "Al", "Ir", "As", "Al", "As", "Al", "As", "As", "As", "Ga", "As", "Ga", "As", "As", "Ga", "Ga", "Al", "Al", "Al", "As", "Al", "As", "As", "As", "Ga", "As", "Ga", "As", "Ga", "As", "Ga", "As", "Al", "Al", "Al", "Al", "As", "As", "As", "As", "Ga", "As", "Ga", "As", "Ga", "As", "Ga", "As", "Al", "Al", "Al", "Al", "As", "As", "As", "As", "Ga", "As", "Ga", "As", "Ga", "As", "Ga", "As", "Al", "Al", "Al", "Al", "As", "As", "As", "As", "Ga", "As", "Ga", "As", "Ga", "As", "Ga", "As", "As", "As", "As", "As", "Al", "Al", "Al", "Al", "Ga", "Ga", "Ga", "As", "Ga", "As", "As", "As", "As", "As", "As", "Al", "Al", "As", "Al", "Al", "Ir", "Ir", "Ir", "Si", "Si", "Ir", "Si", "Si", "Ir", "Ir", "Si", "Si", "Ir", "Ir", "Ir", "Ir", "Ir", "Ir", "Ir", "Ir", "Ir", "Si", "Si", "Si", "Si", "Si", "Si", "Ir", "Ir", "Ir", "Ir", "Ir", "Ir", "Ir", "Ir", "Ir", "Ir", "Ir", "Ir", "Si", "Si", "Si", "Si", "Si", "Si", "Ir", "Ir", "Ir", "Ir", "Ir", "Ir", "Ir", "Ir", "Ir", "Ir", "Ir", "Ir", "Si", "Si", "Si", "Si", "Si", "Si", "Ir", "Ir", "Ir", "Ir", "Ir", "Ir", "Ir", "Ir", "Ir", "Ir", "Ir", "Ir"], "cartesian_positions_angstrom": [[2.442, 10.492, -17.16], [2.365, 6.711, -17.003], [2.364, 2.931, -16.903], [6.28, 4.812, -16.86], [6.383, 1.049, -16.815], [6.445, 8.595, -16.795], [3.798, 4.816, -16.608], [3.864, 8.582, -16.597], [3.869, 1.045, -16.576], [0.971, 8.512, -15.689], [1.034, 1.158, -15.638], [0.924, 4.78, -15.541], [5.73, 10.461, -15.473], [5.598, 2.91, -15.468], [5.584, 6.759, -15.436], [0.19, 10.483, -14.775], [2.839, 10.491, -14.803], [7.846, 6.663, -14.719], [7.814, 2.937, -14.682], [2.863, 6.764, -14.555], [2.964, 2.88, -14.39], [4.351, 4.927, -14.276], [4.44, 1.033, -14.122], [4.34, 8.573, -14.118], [6.978, 0.94, -13.715], [7.007, 8.65, -13.672], [6.611, 4.809, -13.572], [1.939, 4.881, -13.23], [1.538, 1.296, -12.978], [1.533, 8.056, -12.867], [4.87, 10.475, -12.778], [2.446, 10.294, -12.342], [6.71, 6.821, -12.155], [4.426, 3.904, -12.065], [6.644, 2.588, -11.96], [7.152, 10.452, -12.0], [0.22, 4.411, -11.618], [2.056, 1.422, -10.277], [4.186, 11.333, -10.36], [1.971, 7.19, -10.21], [3.9, 5.605, -10.076], [5.934, 7.002, -9.901], [6.104, 1.5, -9.852], [0.062, 11.422, -9.796], [8.065, 5.807, -9.644], [2.021, 2.727, -8.121], [2.112, 8.486, -8.092], [5.979, 8.568, -8.007], [4.034, 10.016, -8.149], [5.993, 2.92, -7.936], [3.943, 4.237, -8.031], [0.049, 9.833, -7.984], [0.047, 4.174, -7.898], [8.029, 0.0, -6.022], [6.022, 7.089, -6.022], [8.029, 5.667, -6.022], [6.022, 1.422, -6.022], [4.015, 0.0, -6.022], [2.007, 7.089, -6.022], [4.015, 5.667, -6.022], [2.007, 1.422, -6.022], [6.022, 8.5, -4.015], [6.022, 2.833, -4.015], [2.007, 8.5, -4.015], [2.007, 2.833, -4.015], [8.029, 9.911, -4.015], [8.029, 4.245, -4.015], [4.015, 9.911, -4.015], [4.015, 4.245, -4.015], [8.029, 0.0, -2.007], [6.022, 7.089, -2.007], [8.029, 5.667, -2.007], [6.022, 1.422, -2.007], [4.015, 0.0, -2.007], [2.007, 7.089, -2.007], [4.015, 5.667, -2.007], [2.007, 1.422, -2.007], [6.022, 8.5, 0.0], [6.022, 2.833, 0.0], [2.007, 8.5, 0.0], [2.007, 2.833, 0.0], [8.029, 9.911, 0.0], [8.029, 4.245, 0.0], [4.015, 9.911, 0.0], [4.015, 4.245, 0.0], [8.029, 0.0, 2.007], [6.022, 7.089, 2.007], [8.029, 5.667, 2.007], [6.022, 1.422, 2.007], [4.015, 0.0, 2.007], [2.007, 7.089, 2.007], [4.015, 5.667, 2.007], [2.007, 1.422, 2.007], [6.022, 8.5, 4.015], [6.022, 2.833, 4.015], [2.007, 8.5, 4.015], [2.007, 2.833, 4.015], [8.029, 9.911, 4.015], [8.029, 4.245, 4.015], [4.015, 9.911, 4.015], [4.015, 4.245, 4.015], [8.029, 0.0, 6.022], [6.022, 7.089, 6.022], [8.029, 5.667, 6.022], [6.022, 1.422, 6.022], [4.015, 0.0, 6.022], [2.007, 7.089, 6.022], [4.015, 5.667, 6.022], [2.007, 1.422, 6.022], [7.955, 9.878, 7.943], [3.948, 4.26, 7.977], [-0.009, 4.199, 7.992], [4.084, 9.901, 8.066], [2.012, 8.586, 7.986], [5.954, 2.871, 8.041], [1.994, 2.804, 8.051], [6.012, 8.392, 8.134], [7.852, 11.492, 9.747], [0.113, 5.632, 9.941], [3.983, 5.704, 9.938], [2.012, 7.246, 9.995], [4.162, 11.289, 10.109], [2.034, 1.237, 9.981], [5.954, 1.702, 10.192], [6.052, 6.925, 10.259], [7.404, 9.923, 11.536], [3.527, 4.071, 11.707], [1.061, 4.593, 12.021], [1.078, 8.2, 12.088], [1.282, 1.015, 12.252], [5.008, 10.288, 12.371], [5.984, 2.564, 12.735], [5.769, 6.765, 12.813], [0.764, 10.33, 13.538], [0.583, 2.807, 13.662], [0.721, 6.414, 13.68], [3.141, 6.538, 13.863], [3.152, 2.613, 13.857], [4.7, 4.644, 13.862], [3.048, 10.417, 13.983], [7.132, 4.661, 14.098], [4.819, 0.806, 14.092], [4.54, 8.495, 14.151], [7.367, 0.829, 14.276], [7.635, 8.388, 14.458], [1.79, 0.896, 15.387], [1.918, 8.42, 15.292], [1.942, 4.553, 15.373], [6.429, 6.557, 15.336], [6.582, 10.247, 15.443], [6.458, 2.789, 15.425], [3.775, 6.512, 16.196], [3.799, 2.705, 16.198], [3.709, 10.338, 16.276], [0.864, 2.79, 16.438], [1.193, 6.478, 16.505], [1.011, 10.289, 16.473], [5.171, 0.839, 16.697], [5.136, 8.437, 16.667], [5.109, 4.627, 16.795], [7.693, 8.332, 17.044], [7.593, 0.857, 17.079], [7.598, 4.723, 17.012], [2.683, 8.405, 17.928], [2.656, 0.893, 17.942], [2.728, 4.609, 17.935], [5.854, 10.279, 18.108], [5.858, 2.741, 18.151], [5.836, 6.562, 18.129], [0.813, 10.294, 18.838], [0.773, 2.774, 18.833], [0.84, 6.51, 18.868], [3.437, 10.319, 19.125], [3.463, 2.736, 19.159], [3.442, 6.523, 19.155], [7.419, 8.4, 19.47], [7.43, 0.866, 19.486], [7.38, 4.647, 19.418], [4.829, 8.431, 19.82], [4.847, 0.843, 19.821], [4.848, 4.641, 19.825], [1.881, 8.41, 20.542], [1.847, 0.868, 20.529], [1.88, 4.624, 20.546], [6.686, 10.308, 20.713], [6.68, 2.756, 20.744], [6.672, 6.516, 20.714], [3.627, 10.309, 21.551], [3.669, 2.742, 21.564], [3.647, 6.532, 21.554], [1.115, 10.3, 21.817], [1.104, 2.752, 21.803], [1.118, 6.521, 21.808], [5.014, 8.414, 22.183], [5.057, 0.852, 22.196], [5.049, 4.64, 22.201], [7.747, 8.408, 22.346], [7.748, 0.862, 22.413], [7.75, 4.642, 22.391], [2.555, 8.406, 23.245], [2.573, 0.848, 23.217], [2.589, 4.673, 23.218], [5.895, 10.284, 23.318], [5.915, 2.746, 23.36], [5.906, 6.534, 23.317], [0.7, 10.228, 24.29], [0.806, 2.78, 24.281], [0.712, 6.562, 24.291]]}}], "notes_on_the_results": {"notes": ["the search could add or remove atoms at the chemical potentials given, as if from a reservoir, and the interface energy includes what that gained; had the two crystals been their only source, with pure elements left over or the alloy's proportions shifted, the same cells would give 1.32 J/m², or less if those elements reacted in turn"]}, "run_times": ["structure search with the learned potential PET-MAD (208 atoms): 1,114 s on 16 vCPUs (AMD EPYC).", "r²SCAN relaxation in our DFT code (208 atoms): 454 s on 16 vCPUs (AMD EPYC).", "r²SCAN single point in our DFT code (208 atoms): 532 s on 60 vCPUs (AMD EPYC)."]}